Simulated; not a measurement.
{"formula": "Bi2Te3", "space_group": "C2/m", "property": "electronic permittivity and Born charges", "method": {"name": "HSE06 perturbation theory, with the ions held, on the structure from r²SCAN+rVV10", "program": "dft", "known_error": "In our tests of HSE06 on 19 crystals without moments, the electronic permittivity was typically 2% from the measured one, and at worst 35% too low."}, "notes": ["The structure's stability wasn't tested in HSE06.", "The remaining notes are on the crystal's structure and ground state.", "Without spin–orbit coupling, the gap in r²SCAN+rVV10 of a compound of Pb, Bi or Po can be far wider than the real one, as it is in PbTe and Bi₂Te₃.", "With spin–orbit coupling a gap in r²SCAN+rVV10 is usually too narrow, so it needn't be nearer the real one than the gap without."], "caution": "Some of these results are doubtful; see the notes after them.", "values": {"electronic_permittivity": null, "refractive_index": null, "principal_refractive_indices": null, "birefringence": null, "reflectance_below_the_gap": null, "electronic_polarisability_Å3_per_formula_unit": null, "electronic_permittivity_tensor": null, "born_charges_e": null}, "structure": {"cell": {"a": 15.744, "b": 4.322, "c": 10.213, "beta": 94.43}, "sites": [["Bi", "4i", 0.0222, 0, 0.2892], ["Bi", "4i", 0.232, 0, 0.6937], ["Te", "4i", 0.1734, 0, 0.1362], ["Te", "4i", 0.3641, 0, 0.5046], ["Te", "4i", 0.4287, 0, 0.1385]], "relaxed_in": "r²SCAN+rVV10", "starting_structure": "a calculated one from the Materials Cloud three-dimensional crystals database, as copied in the data set Massive Atomic Diversity"}, "ground_state": {"method": "r²SCAN+rVV10", "program": "dft", "energy_above_hull_meV_per_atom": 66, "magnetic_order": "none"}, "notes_on_the_results": {"notes": ["The numbers that follow are only as calculated, and are too unsure to count as results. The response to a field didn't converge with the k-points of our usual mesh, and no finer one was run.", "Electronic permittivity ε∞, with the ions held: 21.18 along b, and from 13.80 to 18.88 in the plane of a and c, with a mean of 17.95. Well below the gap and above the vibrations, the mean gives a refractive index of 4.237, and the birefringence is 0.887.", "Born charges in e, as means over directions: Bi1 +4.07 (principal values +0.71, +5.33 and +6.18), Bi2 +5.73 (principal values +3.40, +5.59 and +8.19), Te1 −2.40 (principal values −3.99, −2.48 and −0.74), Te2 −4.23 (principal values −5.48, −5.23 and −1.99), Te3 −3.16 (principal values −4.89, −3.49 and −1.10).", "Where the gap without exact exchange is narrow or closed, as it is here, HSE06's electronic permittivity can be far off.", "Spin–orbit coupling closes the gap in r²SCAN+rVV10, so these values, which leave it out, may be far off.", "The remaining notes are on the crystal's structure and ground state.", "The crystal lies 66 meV per atom above another structure of this formula, a measured one (COD 9012064) in space group R-3m."]}, "run_times": {"this_property": ["HSE06 single point (10 atoms, 30 k-points): 79 s on 16 vCPUs (AMD EPYC).", "HSE06 DFPT permittivity and Born charges with their ground state (10 atoms, 30 k-points): 18 min on 16 vCPUs (AMD EPYC).", "Together these used 5.2 vCPU-hours."]}}